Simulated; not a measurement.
{"formula": "BaZn13", "space_group": "Fm-3c", "property": "Bader charges", "method": {"name": "r²SCAN, with Bader's analysis of the density", "program": "our DFT code", "known_error": "In our tests on over 100 crystals, our DFT code's and VASP's mean charges of an element differed by 0.01 e in the median, and by about 0.3 e at most, in perchlorates, where our DFT code's match a calculation with all the electrons."}, "notes": ["A Bader charge is not an oxidation state: in a salt it's usually smaller, and in an alloy it also counts how the atoms share the space.", "Our own script averages the atoms' charges, and gives any maximum of the density on a bond between two like atoms of a non-metal or metalloid to those atoms.", "Electrons between the atoms, as in an electride, count as an atom's unless the density has a maximum there."], "structure": {"cell": {"a": 12.192}, "sites": [["Ba", "8a", 0.25, 0.25, 0.25], ["Zn", "8b", 0, 0, 0], ["Zn", "96i", 0, 0.1194, 0.1786]], "relaxed_in": "r²SCAN", "starting_structure": "a calculated one from the Materials Project"}, "values": {"mean_charges_e": {"Ba": 1.21, "Zn": -0.09}, "mean_basin_volumes_Å3": {"Ba": 25.3, "Zn": 15.5}}, "ground_state": {"method": "r²SCAN", "program": "our DFT code", "energy_above_hull_meV_per_atom": 0, "magnetic_order": "none"}, "run_times": {"this_property": ["Our DFT code, r²SCAN single point with Bader charges (28 atoms, 6×6×6 k-mesh): 20 s on 16 vCPUs (AMD EPYC)."]}}